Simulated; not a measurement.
{"formula": "Cr8Ir", "space_group": "I4/mmm", "property": "orbital make-up of the electronic states", "method": {"name": "r²SCAN, with Löwdin's projections of the states", "program": "our DFT code", "known_error": "In our tests on 61 crystals, our DFT code and VASP agreed within 0.05 eV on a centre and 1 point on a share nine times in ten, but another choice of orbitals often changes a share by 10 to 60% of itself, and typically moves a centre by 0.1 eV, or by 0.3 for an early metal's d and 0.7 for a metal's p."}, "notes": ["Our DFT code projects the states on free atoms' orbitals, made orthogonal by Löwdin's method, and our own script averages over energy, so counts and shares are approximate.", "A shell's centre is the mean energy of the middle 80% of its filled states, over all its element's atoms, and its marks are the means around their 10% and 90% points. Its count includes its share of the bonds, so a formally empty shell has one too.", "Energies are from the Fermi level, and states are counted down to −12 eV, or −17 for Cr 3d. A shell may have gaps between its marks, so its centre is a mean and needn't be a level. Weight in a distant band can pull a mark far out, and the centre too.", "Densities of states are of both spins, and are converged to about 5%, except beside narrow peaks and in dips. Those at the Fermi level are averaged over about 0.1 eV, so beside a steep edge they take in its tail.", "The rest of the states lies in shells that aren't named, such as most elements' outer s, or in no orbital, as between the atoms. Most metals' empty p shells aren't projected on, so their neighbours' counts and shares take in part of that weight.", "These states are calculated without spin–orbit coupling, which would split Ir 5d.", "The remaining notes are on the crystal's structure and ground state.", "r²SCAN puts the magnetic metals Cr, Fe and Co too low in energy beside many of their compounds, so one that has been made can seem unstable, most of all where that element is among its competing phases.", "r²SCAN can give a metal moments that are too large, or that the real one lacks, and can choose the wrong order.", "r²SCAN's large moments on Cr made several metals' volumes over 5% too large in our tests."], "values": {"filled_shells": {"Cr 3d": {"electrons_per_atom": 5.0, "centre_eV": -2.58, "lower_mark_eV": -4.3, "upper_mark_eV": -1.3}, "Ir 5d": {"electrons_per_atom": 8.0, "centre_eV": -3.66, "lower_mark_eV": -5.3, "upper_mark_eV": -1.1}}, "states_at_the_fermi_level_per_eV_per_atom": 0.81, "mean_states_per_eV_per_atom_in_ranges_from_the_fermi_level": {"−1.5 to 0 eV": 0.57, "−0.3 to 0 eV": 0.47, "0 to 0.3 eV": 0.58, "0 to 1.5 eV": 1.19}, "shares_at_the_fermi_level_percent": {"Cr 3d": 68, "Ir 5d": 25, "the rest": 7}, "states_at_the_fermi_level_per_eV_per_atom_of_its_element": {"Cr 3d": 0.62, "Ir 5d": 1.81}}, "structure": {"cell": {"a": 8.928, "c": 2.976}, "sites": [["Cr", "8h", 0.3298, 0.3298, 0], ["Cr", "8i", 0.332, 0, 0], ["Ir", "2a", 0, 0, 0]], "relaxed_in": "r²SCAN", "starting_structure": "a calculated one from the Alexandria database"}, "ground_state": {"method": "r²SCAN", "program": "our DFT code", "energy_above_hull_meV_per_atom": 61, "magnetic_order": "antiferromagnetic"}, "notes_on_the_results": {"notes": ["Within 1.5 eV of the Fermi level the density of states, per eV and atom and averaged over about 0.1 eV, is highest (2.12) at the upper end of that range. Within 1.5 eV of the Fermi level it is lowest (0.26) at −0.25 eV."]}, "run_times": {"this_property": ["Our DFT code, r²SCAN single point with density of states (18 atoms, 192 k-points, 1,408-point k-mesh for the density of states, spin-polarised): 57 s on 16 vCPUs (AMD EPYC)."]}}